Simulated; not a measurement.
{"formula": "PdCu5", "space_group": "Amm2", "property": "Bader charges", "method": {"name": "r²SCAN, with Bader's analysis of the density", "program": "our DFT code", "known_error": "In our tests on over 100 crystals, our DFT code's and VASP's mean charges of an element differed by 0.01 e in the median, and by about 0.3 e at most, in perchlorates, where our DFT code's match a calculation with all the electrons."}, "notes": ["Sites are numbered by element in the order of the structure's list, and are given only where an element's atoms differ by 0.05 e or more.", "A Bader charge is not an oxidation state: in a salt it's usually smaller, and in an alloy it also counts how the atoms share the space.", "Our own script averages the atoms' charges, and gives any maximum of the density on a bond between two like atoms of a non-metal or metalloid to those atoms.", "Electrons between the atoms, as in an electride, count as an atom's unless the density has a maximum there."], "caution": "The crystal's structure or ground state is in some doubt; see the notes after the results.", "structure": {"cell": {"a": 4.195, "b": 2.655, "c": 13.074}, "sites": [["Pd", "2a", 0, 0, 0], ["Cu", "2a", 0, 0, 0.3291], ["Cu", "2a", 0, 0, 0.6706], ["Cu", "2b", 0.5, 0, 0.2162], ["Cu", "2b", 0.5, 0, 0.5528], ["Cu", "2b", 0.5, 0, 0.8799]], "relaxed_in": "r²SCAN", "starting_structure": "a calculated one from the Alexandria database"}, "values": {"mean_charges_e": {"Pd": -0.35, "Cu": 0.07}, "charges_of_unlike_sites_e": {"Cu1": 0.06, "Cu2": 0.07, "Cu3": 0.02, "Cu4": 0.12, "Cu5": 0.09}, "mean_basin_volumes_Å3": {"Pd": 15.2, "Cu": 11.5}}, "ground_state": {"method": "r²SCAN", "program": "our DFT code", "energy_above_hull_meV_per_atom": 37, "magnetic_order": "none"}, "notes_on_the_results": {"notes": ["The remaining notes are on the crystal's structure and ground state.", "Another structure of this formula, one from Alexandria in space group Cmmm, lies 31 meV per atom below the crystal."]}, "run_times": {"this_property": ["Our DFT code, r²SCAN single point with Bader charges (6 atoms, 1,260 k-points): 79 s on 4 vCPUs (Intel Xeon)."]}}